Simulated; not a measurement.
{"formula": "Ba3NpPu2O9", "space_group": "P-3m1", "property": "relaxed structure and formation energy", "method": {"name": "r²SCAN+U (U = 1 eV on Np and 1 eV on Pu)", "program": "dft", "known_error": "On 18 oxides and halides of Np and Pu in our tests, each left out of the fit of its elements' energies, it missed measured formation enthalpies by 0.04 eV per atom on average, but, partly against estimated enthalpies, it put some halides 0.05 to 0.27 too low."}, "notes": ["A learned potential took the relaxation's first steps, and DFT finished it. No distortion of lower symmetry was looked for, except any that an order of spins or orbitals brings, so the crystal may be unstable against one.", "The values with spin–orbit coupling rest on a further run, with no atom moved and the spins started along c. All the others leave it out.", "The hull is built from a list of measured and predicted phases of these elements, in the same method. Most of those were relaxed by a learned potential and then loosely by DFT, which in a few left the potential's cell as it was.", "The energies of the metals with a U, and of O₂, F₂ and Cl₂, each have a shift that is fitted to measured formation enthalpies.", "The density takes Pu's mass number as 244.", "A label such as Ba1 counts that element's sites, in the structure's order.", "The formation energy is relative to bcc Ba, Np's fitted energy, Pu's fitted energy and O₂'s fitted energy.", "Our list of phases has no other structure of this formula, so none was compared.", "The moments on neptunium and plutonium are the spins alone, without the orbital moment, which opposes the spin and is usually as large or larger. The real moments on neptunium and plutonium, and their order, may be quite different, or they may vanish.", "Neptunium and plutonium have no stable isotopes, so this crystal is radioactive.", "Its gap is called direct or indirect in the zone of the magnetic cell, which is twice as large as the crystal's primitive cell and folds its bands.", "The formation energy isn't corrected for spin–orbit coupling.", "In our tests on NpO₂ and PuO₂, the gap in r²SCAN+U was 0.9 to 1.4 eV too narrow (against the measured gaps in McCleskey et al., J. Appl. Phys. 113, 013515, 2013).", "r²SCAN+U can choose the wrong magnetic order, or give one to a crystal that really has none."], "caution": "Some of these results are doubtful; see the notes after them.", "structure": {"cell": {"a": 6.245, "c": 7.7}, "sites": [["Ba", "1a", 0, 0, 0], ["Ba", "2d", "1/3", "2/3", 0.334], ["Np", "1b", 0, 0, 0.5], ["Pu", "2d", "1/3", "2/3", 0.8335], ["O", "3e", 0.5, 0, 0], ["O", "6i", 0.1677, 0.8323, 0.6658]], "relaxed_in": "r²SCAN+U (U = 1 eV on Np and 1 eV on Pu)", "before_relaxation": {"source": "a calculated one from the Alexandria database", "space_group": "P-3m1", "cell": {"a": 6.25, "c": 7.655}, "sites": [["Ba", "1a", 0, 0, 0], ["Ba", "2d", "1/3", "2/3", 0.3308], ["Np", "1b", 0, 0, 0.5], ["Pu", "2d", "1/3", "2/3", 0.8333], ["O", "3e", 0.5, 0, 0], ["O", "6i", 0.1643, 0.8357, 0.6631]]}}, "values": {"formation_energy_eV_per_atom": -3.359, "energy_above_hull_meV_per_atom": 44, "band_gap_eV": 1.45, "gap_is_direct": true, "least_direct_gap_eV": 1.45, "density_g_per_cm3": 8.18, "volume_Å3_per_atom": 17.34, "magnetic_order": "antiferromagnetic", "kind_of_order_is_decided_in_this_method": true, "net_moment_μB_per_formula_unit": 0.0, "band_gap_with_spin_orbit_eV": 1.46, "dimensions_of_bonding": 3, "is_polar": false, "nearest_neighbours_Å": {"Pu–O": 2.21, "Np–O": 2.22, "Ba–O": 3.12}, "neighbours": {"Ba1": "12 O (6 at 3.12 and 6 at 3.15 Å) [BaO₁₂ cuboctahedron]", "Ba2": "12 O (9 at 3.12 and 3 at 3.14 Å) [BaO₁₂ cuboctahedron]", "Np": "6 O at 2.22 Å [NpO₆ octahedron]", "Pu": "6 O at 2.21 Å [PuO₆ octahedron]", "O1": "2 Pu at 2.21 Å (180° apart) and 4 Ba (2 at 3.12 and 2 at 3.14 Å)", "O2": "1 Pu at 2.21 Å, 1 Np at 2.22 Å and 4 Ba (3 at 3.12 and 1 at 3.15 Å)"}, "shortest_distances_of_other_pairs_Å": {"Ba–Np": 3.83, "Ba–Pu": 3.83}, "lowest_mixture_of_other_formulas": [{"formula": "BaPuO3", "space_group": "Pnma", "share_of_atoms": 0.667, "formation_energy_eV_per_atom": -3.381, "structure_is_from": "the Materials Project"}, {"formula": "BaNpO3", "space_group": "Pnma", "share_of_atoms": 0.333, "formation_energy_eV_per_atom": -3.444, "structure_is_by_analogy": true}], "energy_above_that_mixture_meV_per_atom": 44}, "notes_on_the_results": {"notes": ["Through its 12 O, Ba1 shares faces with 6 Ba, 2 Np and 6 Pu, and corners with 12 Ba. Through its 12 O, Ba2 shares faces with 6 Ba, 3 Np and 5 Pu, and corners with 12 Ba. Through its 6 O, Np shares faces with 8 Ba, and corners with 6 Pu. Through its 6 O, Pu shares faces with 8 Ba, and corners with 3 Np and 3 Pu (Pu–O–Pu 180°).", "Occupations of the f shells' natural orbitals, out of 1 for each spin, with U = 1 eV on Np and 1 eV on Pu: Np, majority 0.99 × 3, 0.14 × 3, 0.00 and minority 0.11 × 3, 0.04 × 3, 0.00; Pu, majority 0.99 × 4, 0.17 × 2, 0.15 and minority 0.12 × 3, 0.05 × 3, 0.00. These 5f orbitals are found without spin–orbit coupling, which would mix them, so the real states are combinations of them.", "The electrons with a U may settle in several states, and this is the lowest that a search found in this cell."]}, "run_times": {"relaxation_and_ground_state": ["The learned potential PET-OMat, first guess at the structure, which DFT may not use (15 atoms): 9 s on 4 vCPUs (AMD EPYC).", "r²SCAN+U single point, 14 runs (spin-polarised): from 23 s (15 atoms, 36 k-points) to 3.7 min (15 atoms, 144 k-points) on 4 vCPUs, summing to 21 min.", "r²SCAN+U single point, 8 runs (30 atoms, spin-polarised): from 13 s to 52 s (both of those: 32 k-points, light settings) on 16 vCPUs, summing to 4.5 min.", "r²SCAN+U search for the lowest filling of the orbitals, 2 runs (spin-polarised, light settings): 37 s (30 atoms, 9 k-points) and 56 s (15 atoms, 18 k-points) on 4 vCPUs (AMD EPYC).", "r²SCAN+U relaxation (15 atoms, 100 k-points, spin-polarised, 8 steps): 1.9 min on 16 vCPUs (Intel Xeon).", "r²SCAN+U single point with band energies, 3 runs (30 atoms, spin-polarised): from 66 s (36 k-points, bands at 6 k-points) to 2.0 min (72 k-points, bands at 33 k-points) on 16 vCPUs (Intel Xeon), summing to 4.8 min.", "r²SCAN+U+SOC single point with band energies (30 atoms, 36 k-points, bands at 6 k-points): 8.7 min on 16 vCPUs (Intel Xeon).", "Together these used 6.9 vCPU-hours."]}}